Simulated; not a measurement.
{"formula": "Rb2UI2Cl4", "space_group": "I4/mmm", "property": "refractive index and optical absorption", "method": {"name": "r²SCAN+U by independent particles, moved to HSE06's gap, without excitons, local fields, phonons or spin–orbit coupling", "program": "dft", "known_error": "We have no test on magnets, and in our tests on 54 other crystals with direct gaps over 1.2 eV, it missed the refractive index measured below the gap by 3% on average."}, "notes": ["Spin–orbit coupling, which is left out, splits a partly filled f shell, and may change the gap and this spectrum markedly.", "The onsets share the error of HSE06's gap. We have no test on such magnets, and in our tests on four magnetic dioxides of actinides HSE06 missed the measured gap by 0.3 eV on average.", "The remaining notes are on the crystal's structure and ground state.", "The ground state's moments on uranium are the spins alone, without the orbital moments that spin–orbit coupling brings. The real moments on uranium, and their order, may be quite different, or they may vanish.", "In our tests on UO₂, CeO₂ and CeF₃, the gap in r²SCAN+U was about 1 to 3 eV too narrow (against the measured gaps in Chen and Kaltsoyannis, J. Phys. Chem. C 126, 11426, 2022; Lukens et al., Chemical Science, 2023; and Itoh et al., Journal of Luminescence, 2009).", "With spin–orbit coupling a gap in r²SCAN+U is usually too narrow, so it needn't be nearer the real one than the gap without.", "r²SCAN+U can choose the wrong magnetic order, or give one to a crystal that really has none."], "caution": "The crystal's structure or ground state is in some doubt; see the notes after the results.", "values": {"refractive_index_at_long_wavelengths": 1.74, "electronic_permittivity": 3.04, "refractive_index_at_589_nm": 1.78, "refractive_index_at_589_nm_by_polarisation": {"across c": 1.76, "along c": 1.81}, "birefringence_at_long_wavelengths": 0.043, "birefringence_at_589_nm": 0.052, "abbe_number": 28, "onset_of_direct_absorption_at_1_per_μm_eV": 3.19, "onset_above_band_gap_eV": 0.06, "onset_of_direct_absorption_at_10_per_μm_eV": 5.16, "direct_absorption_at_589_nm_per_μm": 0, "efficiency_of_an_ideal_solar_cell_0.5_μm_thick_by_direct_absorption_percent": 0.9}, "structure": {"cell": {"a": 7.665, "c": 11.626}, "sites": [["Rb", "4d", 0, 0.5, 0.25], ["U", "2a", 0, 0, 0], ["I", "4e", 0, 0, 0.264], ["Cl", "8h", 0.2398, 0.2398, 0]], "relaxed_in": "r²SCAN+U (U = 1 eV on uranium)", "starting_structure": "a calculated one from the Alexandria database"}, "ground_state": {"method": "r²SCAN+U", "program": "dft", "energy_above_hull_meV_per_atom": 15, "magnetic_order": "ferromagnetic", "kind_of_order_is_decided_in_this_method": false}, "notes_on_the_results": {"notes": ["Every transition is moved up by 1.33 eV, which makes the least direct gap 3.15 eV, as in HSE06. That is also its band gap, to within 0.02 eV.", "The transition across r²SCAN+U's least direct gap, at Γ, is forbidden or nearly so: its Kane energy 2|p|²/m is under 0.01 eV. The first transition at that point whose mean Kane energy is 1 eV or more lies 2.04 eV higher.", "The polarisations' onsets lie close together: their spread, from where one reaches 1 per μm to where all do, is 0.03 eV.", "Up to 10 eV, the mean ε₂, smoothed by 0.1 eV, has 6 peaks, of which the lowest in energy and the most prominent are 0.22 at 3.9 eV, 1.5 at 5.4 eV, 2.7 at 7.0 eV and 4.9 at 8.5 eV.", "Sunlight (AM1.5G) offers 1.2 mA/cm² above the band gap of 3.13 eV, of which a film 500 nm thick on a mirror, with no reflection at its front, absorbs 0.3. With only the radiative loss of a perfect absorber with that gap, a film's efficiency would be 0.9%.", "In a magnet one shift for all transitions is crude, and those within an ion's own shell, which colour many such crystals, are missing. With uranium, spin–orbit coupling could lower the edge by anything from almost nothing to about 1.2 eV, and no value from this spectrum is corrected for that. If p, d or f levels of uranium and I form a band edge, spin–orbit coupling mixes them, which can brighten a weak or forbidden transition, though not one that parity forbids. r²SCAN+U misplaces the f levels of uranium, so the transitions from or to them are unreliable.", "The remaining notes are on the crystal's structure and ground state.", "The magnetic order is undecided, since the lowest states are too close to rank with confidence. The spins lie 7.7 Å or more apart and hardly couple, so they would be paramagnetic at all but the lowest temperatures."]}, "run_times": {"this_property": ["HSE06 single point with band energies, 2 runs (9 atoms, 3×3×3 k-mesh, bands at 4 k-points, spin-polarised): 2.0 to 4.6 min each on 16 vCPUs.", "PBEsol+U single point, 6 runs (9 atoms, 2×2×2 k-mesh, spin-polarised): 12 to 61 s each on 4 vCPUs (Intel Xeon), summing to 5.0 min.", "PBEsol+U search for the lowest filling of the orbitals (9 atoms, 2×2×2 k-mesh, spin-polarised, light settings): 3.1 min on 4 vCPUs (Intel Xeon).", "r²SCAN+U single point with independent-particle optics, 2 runs (9 atoms, 128 k-points, spin-polarised): 83 s (1 k-point for the optics, 32 empty bands) and 15 min (70 empty bands, k·p interpolation between the k-points) on 4 vCPUs (Intel Xeon).", "Together these used 3.4 vCPU-hours."]}}